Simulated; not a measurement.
{"material": "amorphous Zr₀.₇Y₀.₃O₁.₈₅ on 4H-SiC", "family": "amorphous insulators on GaN and silicon carbide", "design": {"channel": "4H-SiC", "host": "Zr", "guest": "Y", "share": 0.3, "nitrogen": 0}, "what": "one cell of amorphous Zr₀.₇Y₀.₃O₁.₈₅", "formula": "Y10Zr24O63", "method": "Quenched from the melt with the learned potential PET-MAD, which also gave the vibrations, and relaxed with its cell in r²SCAN (our DFT code). The gap with vibrations is from one snapshot, so its difference from the gap at rest is noisy. A gap is at Γ. It passes over one filled level for every 20 anions, and up to as many empty ones that are spread over fewer than ten atoms. The optical permittivity is from r²SCAN in VASP.", "check_against_measurements": {"summary": "Barriers for holes were compared with 18 photoemission values from three groups, mostly of simple oxides on GaN. A change of insulator within one group's values was 0.63 eV off, against 1.03 eV for predicting no change, but among the metal oxides alone it was hardly better than predicting no change. Barriers for electrons failed the same check (1.6 eV off, no better than no change), and oxynitrides, the interface's own dipole and the other properties are unchecked.", "properties": {"barrier for holes": {"bar": "missed, with an error in a change of 0.63 eV, where 0.5 was allowed and predicting no change gives 1.03", "least_change_taken_as_resolved": "0.65 eV"}}, "failed": {"barrier for electrons": "an error in a change of 1.63 eV, against a bar of 0.50 and 1.60 for predicting no change"}}, "caveats": ["The hybrid's gaps of these glasses can miss those of real films by about 2 eV either way. Silica's is 9.9 eV against a measured 8.9 (Afanas'ev and Stesmans, 2000), and MgO's barriers on GaN are 2.3 eV for holes and 0.1 for electrons, against a measured 1.2 and 2.8 (Supardan and colleagues, 2019)."], "caution": "Some of these results are doubtful; see the notes after them.", "quench_ps": 14.1, "partly_crystallised": true, "density_g_cm3": 5.182, "optical_permittivity_zz": 4.272, "gap_ev": {"r2scan": 4.272, "hse06": 5.338, "dielectric_dependent_pbe0": 5.955, "dielectric_dependent_pbe0_with_vibrations": 5.87}, "cations": {"Y": {"anions_around": 7.0, "median_bond_angstrom": 2.328}, "Zr": {"anions_around": 6.25, "median_bond_angstrom": 2.122}}, "largest_force_left_ev_angstrom": 0.038, "structure_from_learned_potential": {"lattice_angstrom": [[10.954, 0.0, 0.0], [0.0, 10.954, 0.0], [0.0, 0.0, 10.954]], "sites_fractional": [["Zr", 0.217, 0.6689, 0.2607], ["O", 0.6878, 0.1189, 0.0727], ["Zr", 0.899, 0.5871, 0.6834], ["O", 0.5799, 0.3597, 0.0604], ["O", 0.7421, 0.2125, 0.5859], ["O", 0.977, 0.1371, 0.4947], ["Y", 0.9715, 0.4668, 0.2202], ["Y", 0.6858, 0.2803, 0.2236], ["Zr", 0.3703, 0.2511, 0.6298], ["Zr", 0.8038, 0.7181, 0.1174], ["Zr", 0.453, 0.9501, 0.7412], ["Zr", 0.8729, 0.8407, 0.8569], ["Zr", 0.4271, 0.4536, 0.1119], ["O", 0.6768, 0.5981, 0.043], ["O", 0.835, 0.9031, 0.5765], ["O", 0.3001, 0.8783, 0.627], ["O", 0.6255, 0.8997, 0.4434], ["O", 0.1449, 0.5465, 0.1334], ["Y", 0.0685, 0.9347, 0.1673], ["O", 0.1876, 0.7758, 0.1007], ["O", 0.1547, 0.844, 0.3357], ["O", 0.916, 0.5716, 0.043], ["O", 0.5891, 0.6471, 0.4522], ["O", 0.9525, 0.2124, 0.7244], ["Zr", 0.2497, 0.177, 0.9447], ["O", 0.2346, 0.2833, 0.7681], ["Zr", 0.1437, 0.8053, 0.7082], ["O", 0.8986, 0.8606, 0.2592], ["O", 0.0691, 0.2346, 0.9454], ["Zr", 0.5659, 0.1882, 0.9446], ["O", 0.8293, 0.6626, 0.5134], ["O", 0.4641, 0.0933, 0.6107], ["O", 0.6482, 0.5009, 0.809], ["O", 0.0772, 0.919, 0.5539], ["O", 0.3066, 0.0257, 0.843], ["Zr", 0.307, 0.8799, 0.9853], ["O", 0.3014, 0.6344, 0.4235], ["O", 0.5573, 0.8046, 0.6899], ["O", 0.4737, 0.3032, 0.7931], ["O", 0.1482, 0.5012, 0.8701], ["Zr", 0.7609, 0.4535, 0.9658], ["O", 0.4265, 0.5631, 0.9533], ["O", 0.0136, 0.4265, 0.6176], ["O", 0.732, 0.8137, 0.9669], ["Y", 0.6112, 0.0957, 0.4689], ["O", 0.771, 0.4534, 0.5895], ["O", 0.3383, 0.3645, 0.2622], ["Y", 0.4393, 0.4877, 0.4202], ["O", 0.2078, 0.0298, 0.0561], ["O", 0.9625, 0.8021, 0.0253], ["Zr", 0.9015, 0.2937, 0.5204], ["O", 0.041, 0.9332, 0.7819], ["O", 0.6696, 0.8322, 0.1985], ["O", 0.0648, 0.6094, 0.3533], ["O", 0.4151, 0.1415, 0.0459], ["O", 0.8235, 0.6027, 0.2693], ["O", 0.057, 0.6766, 0.5999], ["Zr", 0.2425, 0.9661, 0.4676], ["O", 0.8281, 0.3689, 0.3613], ["O", 0.8966, 0.4565, 0.8269], ["O", 0.405, 0.6119, 0.2169], ["O", 0.7731, 0.7153, 0.7441], ["Zr", 0.0878, 0.6494, 0.9822], ["O", 0.3976, 0.9416, 0.3741], ["Zr", 0.7701, 0.9935, 0.198], ["Zr", 0.3296, 0.4622, 0.8357], ["Zr", 0.3868, 0.0575, 0.2138], ["O", 0.5709, 0.0572, 0.8284], ["Y", 0.5906, 0.6918, 0.8752], ["Zr", 0.2189, 0.2626, 0.3643], ["O", 0.7199, 0.2777, 0.8665], ["Y", 0.5106, 0.787, 0.3048], ["O", 0.839, 0.3394, 0.0933], ["Y", 0.9746, 0.786, 0.4334], ["O", 0.292, 0.3661, 0.4991], ["Y", 0.8724, 0.1603, 0.9479], ["O", 0.2168, 0.0894, 0.2892], ["O", 0.4559, 0.8381, 0.8961], ["Zr", 0.6505, 0.3505, 0.6986], ["O", 0.4116, 0.8899, 0.1439], ["O", 0.5152, 0.1563, 0.2989], ["O", 0.0689, 0.3545, 0.3702], ["O", 0.9191, 0.0493, 0.1045], ["O", 0.3145, 0.3496, 1.0], ["O", 0.3197, 0.524, 0.6699], ["Zr", 0.6873, 0.7839, 0.5668], ["O", 0.9942, 0.6941, 0.8137], ["O", 0.2467, 0.1448, 0.5195], ["O", 0.7565, 0.1139, 0.3254], ["Zr", 0.9435, 0.0344, 0.6477], ["Zr", 0.7329, 0.5276, 0.4079], ["Y", 0.1652, 0.5256, 0.5231], ["O", 0.217, 0.756, 0.872], ["O", 0.8339, 0.0144, 0.8145], ["O", 0.5973, 0.4436, 0.3066], ["O", 0.5218, 0.3444, 0.5592], ["Zr", 0.0514, 0.3492, 0.7959]]}, "structure_after_r2scan": {"lattice_angstrom": [[11.131, -0.282, -0.293], [-0.282, 10.818, -0.088], [-0.293, -0.088, 10.891]], "sites_fractional": [["Zr", 0.2168, 0.6709, 0.2667], ["O", 0.6882, 0.1154, 0.0635], ["Zr", 0.9013, 0.5863, 0.6831], ["O", 0.5855, 0.3567, 0.0535], ["O", 0.723, 0.2136, 0.5803], ["O", 0.955, 0.1341, 0.4902], ["Y", 0.9674, 0.4658, 0.224], ["Y", 0.6843, 0.2744, 0.2192], ["Zr", 0.3605, 0.2506, 0.6288], ["Zr", 0.8161, 0.719, 0.1227], ["Zr", 0.4545, 0.9397, 0.7369], ["Zr", 0.883, 0.8422, 0.8621], ["Zr", 0.4432, 0.453, 0.123], ["O", 0.6831, 0.5983, 0.0434], ["O", 0.8447, 0.8951, 0.5718], ["O", 0.3014, 0.8626, 0.6238], ["O", 0.6184, 0.8973, 0.459], ["O", 0.1378, 0.5459, 0.1394], ["Y", 0.0738, 0.9412, 0.1683], ["O", 0.1977, 0.7783, 0.1054], ["O", 0.1607, 0.8461, 0.3423], ["O", 0.9148, 0.5749, 0.0452], ["O", 0.593, 0.643, 0.453], ["O", 0.9421, 0.215, 0.7154], ["Zr", 0.2491, 0.1728, 0.9361], ["O", 0.2277, 0.2827, 0.7649], ["Zr", 0.1453, 0.8127, 0.7137], ["O", 0.9044, 0.8605, 0.2548], ["O", 0.0705, 0.2285, 0.9389], ["Zr", 0.5629, 0.1882, 0.9376], ["O", 0.8309, 0.6617, 0.5145], ["O", 0.4357, 0.0839, 0.5979], ["O", 0.6489, 0.5034, 0.808], ["O", 0.0859, 0.9288, 0.5585], ["O", 0.3066, 0.0168, 0.8354], ["Zr", 0.3162, 0.8825, 0.9848], ["O", 0.304, 0.6305, 0.4276], ["O", 0.5633, 0.8002, 0.6952], ["O", 0.4673, 0.3, 0.7935], ["O", 0.1537, 0.5003, 0.8794], ["Zr", 0.763, 0.4548, 0.9647], ["O", 0.4373, 0.5622, 0.9638], ["O", 0.0087, 0.4304, 0.6186], ["O", 0.7465, 0.8255, 0.9776], ["Y", 0.5898, 0.0927, 0.4625], ["O", 0.7645, 0.4541, 0.5906], ["O", 0.3354, 0.3633, 0.2617], ["Y", 0.437, 0.4888, 0.4185], ["O", 0.214, 0.0287, 0.0534], ["O", 0.9761, 0.803, 0.0294], ["Zr", 0.8857, 0.2875, 0.527], ["O", 0.046, 0.9367, 0.7898], ["O", 0.6741, 0.8238, 0.2051], ["O", 0.0661, 0.6139, 0.3564], ["O", 0.4196, 0.131, 0.0354], ["O", 0.8262, 0.6021, 0.2731], ["O", 0.0592, 0.6788, 0.6025], ["Zr", 0.255, 0.9698, 0.4741], ["O", 0.8194, 0.3683, 0.363], ["O", 0.8994, 0.4536, 0.8285], ["O", 0.4071, 0.6135, 0.2234], ["O", 0.7785, 0.7152, 0.7483], ["Zr", 0.0917, 0.6503, 0.9864], ["O", 0.4042, 0.9575, 0.3727], ["Zr", 0.7693, 0.9897, 0.1863], ["Zr", 0.3297, 0.4621, 0.8439], ["Zr", 0.3811, 0.0657, 0.2105], ["O", 0.5735, 0.0649, 0.8074], ["Y", 0.5948, 0.6947, 0.8816], ["Zr", 0.2101, 0.266, 0.3592], ["O", 0.7178, 0.2786, 0.8624], ["Y", 0.5139, 0.7926, 0.3027], ["O", 0.8388, 0.3385, 0.0934], ["Y", 0.9774, 0.7857, 0.4333], ["O", 0.2877, 0.3714, 0.4996], ["Y", 0.8682, 0.1622, 0.9473], ["O", 0.2149, 0.0898, 0.2843], ["O", 0.4611, 0.8395, 0.8978], ["Zr", 0.6448, 0.351, 0.6959], ["O", 0.4206, 0.8973, 0.1464], ["O", 0.512, 0.1727, 0.2918], ["O", 0.0668, 0.3569, 0.3655], ["O", 0.922, 0.0522, 0.1037], ["O", 0.3218, 0.3422, 0.0034], ["O", 0.3156, 0.528, 0.6813], ["Zr", 0.6899, 0.7794, 0.5734], ["O", 0.9981, 0.6956, 0.8168], ["O", 0.228, 0.1496, 0.5158], ["O", 0.7378, 0.1015, 0.3182], ["Zr", 0.9505, 0.0315, 0.6463], ["Zr", 0.7302, 0.5269, 0.4042], ["Y", 0.1651, 0.5271, 0.5274], ["O", 0.2213, 0.7525, 0.8753], ["O", 0.8406, 0.0107, 0.8086], ["O", 0.5873, 0.4445, 0.2913], ["O", 0.5111, 0.3423, 0.5582], ["Zr", 0.0496, 0.3516, 0.7979]]}, "notes_on_the_results": {"known_limit": "Against 12 measured cases on GaN and SiC, ten of this method's conduction edges were within about 0.8 eV, as often high as low. MgO's was about 3 eV too low, and that of an oxide of Al and Ti 1.5 eV too high. So a change in the barrier for electrons between insulators was no better than predicting none. "}, "run_times": ["r²SCAN and HSE06 on the channel's crystal in our DFT code (8 atoms): 8 s on 16 vCPUs (Intel Xeon).", "melt, quench and vibrations of the glass with PET-MAD, 6 runs (97 atoms): 1,928 to 1,986 s each on 4 vCPUs (AMD EPYC).", "r²SCAN relaxation of the glass in our DFT code, 6 runs (97 atoms): 87 to 364 s each on 16 vCPUs (AMD EPYC, Intel Xeon).", "levels of the glass in our DFT code, once with HSE06 and twice with dielectric-dependent PBE0, 6 runs (97 atoms): 186 to 723 s each on 16 vCPUs (AMD EPYC, Intel Xeon).", "melt and quench of the insulator on the channel with PET-MAD, 10 runs (274 atoms): 1,029 to 2,319 s each on 16 vCPUs (AMD EPYC, Intel Xeon).", "r²SCAN relaxation of the stack in our DFT code, 10 runs (370 atoms): 165 to 379 s each on 16 vCPUs (AMD EPYC, Intel Xeon)."]}